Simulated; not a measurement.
{"material": "In(101) on NaCl(001) (rock salt structure)", "family": "metal films on oxides and halides", "design": {"metal": "In(101)", "substrate": "NaCl(001)"}, "interface": "In(101) on NaCl(001) (rock salt structure)", "metal_structure": "body-centred tetragonal", "model": "A clean film on a clean face, at 0 K. It is strained to a common cell with at least six of its atoms to a layer, and never to a smaller one or a multiple of that, even where the two lattices match, so it usually meets the face at many different sites. The work of adhesion is the work to part them, or twice the metal's surface energy if that is less. The contact angle follows from it by the Young–Dupré equation.", "method": "r²SCAN+rVV10 with PAW, in the DFT code. The learned potential PET-MAD searched for the face's reconstruction and the film's placing, and DFT relaxed the lowest that it found, with the ceramic's lower half held and the film's outer layers rigid. There is no dipole correction. Each material's crystal, the ceramic's surface energy and the metal's were calculated once beforehand, and aren't among this design's timed runs. The crystals are from the DFT code, and a surface energy whose method isn't given above is from the DFT code.", "check_against_measurements": {"summary": "The work of adhesion was compared with published wetting, mostly read at second hand (Harding 1970, Ogino 1973, Li 1992, Gladkikh 2015, and others). Nearly all is of liquid drops, whose works were divided by 0.78, the median ratio of the liquids' measured tensions to the calculated surface energies. On 46 pairs, changes were 0.73 J/m² off, against 0.84 for predicting none, but changes of substrate alone were no better than predicting none, and Fe, Co and Ni on silica came out about 1 J/m² too low. So the least change is supported only for a change of metal. A single contact angle, fitted to all pairs, does better, at 0.60. Pairs that reacted in the laboratory were left out, though some are allowed here, such as Ti on MgO. The angle was not scored, and the height and the barrier are unchecked. Three pairs that were found later, on Y₂O₃ and BaTiO₃, were missed by 0.4 to 0.6 J/m², and leave those figures nearly as they are. Only 16 of the listed crystals were compared, so the rest are unchecked, as are films of Sb, Bi and compounds.", "properties": {"work of adhesion": {"bar": "missed, with an error in a change of 0.73 J/m² where at most 0.45 was allowed, and 73% of signs right where 80% were needed", "least_change_taken_as_resolved": "0.8 J/m²"}}, "failed": {"a work of adhesion's change between two substrates": "an error in a change of 0.68 J/m², against a bar of 0.45 and 0.60 for predicting no change"}}, "work_of_adhesion_J_per_m2": 0.26, "work_to_part_J_per_m2": 0.26, "work_to_part_before_sides_relax_J_per_m2": 0.27, "work_to_part_by_PET_MAD_J_per_m2": 0.07, "given_back_as_sides_relax_J_per_m2": {"film": 0.0, "ceramic": 0.0}, "contact_angle_degrees": 120, "metal_surface_energy_J_per_m2": 0.52, "ceramic_surface_energy_mean_of_both_faces_J_per_m2": 0.27, "first_layer_above_highest_ceramic_atom_angstrom": 3.44, "first_layer_to_nearest_ceramic_atom": {"In–Na": {"least_angstrom": 3.58, "mean_angstrom": 3.84, "film_atoms": 13, "film_atoms_near_the_least": 9, "near_means_within_angstrom": 0.35}, "In–Cl": {"least_angstrom": 3.34, "mean_angstrom": 3.79, "film_atoms": 13, "film_atoms_near_the_least": 7, "near_means_within_angstrom": 0.35}}, "in_the_top_angstrom_of_a_cell_of_the_bare_face": "1 Cl and 1 Na", "area_angstrom2": 124.0, "film_principal_strains": [0.0264, -0.0218], "angle_as_laid_between_film_shortest_in_plane_bond_and_face_shortest_repeat_degrees": 16.7, "k_mesh": [3, 2, 1], "electron_barrier_with_HSE06_edges_eV": 2.63, "ceramic_HSE06_gap_on_its_mesh_eV": 6.65, "barrier_range_over_the_middle_atoms_eV": 0.07, "barrier_definition": "The bulk's HSE06 conduction edge, lined up on the electrostatic potential at the slab's middle atoms, less the slab's r²SCAN+rVV10 Fermi level. The range is the span of those atoms' line-ups. That span is between single sites of a thin, relaxed slab, and isn't the mean's error. In 173 test designs the innermost atoms alone moved the mean by at most about 0.25 eV.", "structure_relaxed_by_PET_MAD": {"cell_angstrom": [[3.937, 7.873, 0.0], [-11.81, 7.873, 0.0], [0.0, 0.0, 28.335]], "elements": ["Na", "Na", "Na", "Na", "Na", "Na", "Na", "Na", "Cl", "Cl", "Cl", "Cl", "Cl", "Cl", "Cl", "Cl", "Na", "Na", "Na", "Na", "Na", "Na", "Na", "Na", "Cl", "Cl", "Cl", "Cl", "Cl", "Cl", "Cl", "Cl", "Na", "Na", "Na", "Na", "Na", "Na", "Na", "Na", "Cl", "Cl", "Cl", "Cl", "Cl", "Cl", "Cl", "Cl", "In", "In", "In", "In", "In", "In", "In", "In", "In", "In", "In", "In", "In", "In", "In", "In", "In", "In", "In", "In", "In", "In", "In", "In", "In", "In", "In", "In", "In", "In", "In", "In", "In", "In", "In", "In", "In", "In", "In", "In", "In", "In", "In", "In", "In", "In", "In", "In", "In", "In", "In", "In"], "positions_angstrom": [[-5.903, 9.842, 5.595], [-5.903, 13.779, 5.595], [-1.966, 5.905, 5.595], [-1.966, 9.842, 5.595], [-5.903, 5.905, 5.595], [-9.84, 9.842, 5.595], [1.97, 5.905, 5.595], [-1.966, 1.969, 5.595], [-7.872, 7.873, 5.5], [-7.872, 11.81, 5.5], [-3.935, 3.937, 5.5], [-3.935, 7.873, 5.5], [-3.935, 11.81, 5.5], [-11.808, 7.873, 5.5], [0.001, 3.937, 5.5], [0.001, 7.873, 5.5], [-7.873, 7.873, 8.342], [-7.873, 11.81, 8.342], [-3.937, 3.937, 8.342], [-3.937, 7.873, 8.342], [-3.937, 11.81, 8.342], [0.0, 0.0, 8.342], [0.0, 3.937, 8.342], [0.0, 7.873, 8.342], [-5.905, 9.842, 8.342], [-5.905, 13.778, 8.342], [-1.968, 5.905, 8.342], [-1.968, 9.842, 8.342], [-5.905, 5.905, 8.342], [-9.842, 9.842, 8.342], [1.968, 5.905, 8.342], [-1.968, 1.968, 8.342], [-5.915, 9.858, 11.079], [-5.906, 13.796, 11.097], [-1.978, 5.911, 11.082], [-1.978, 9.864, 11.085], [-5.91, 5.911, 11.09], [-9.848, 9.845, 11.083], [1.959, 5.928, 11.08], [-1.974, 1.978, 11.092], [-7.868, 7.891, 11.201], [-7.884, 11.822, 11.223], [-3.937, 3.95, 11.196], [-3.941, 7.888, 11.232], [-3.951, 11.819, 11.201], [-11.816, 7.882, 11.199], [0.004, 3.954, 11.224], [-0.018, 7.88, 11.209], [-9.101, 14.674, 14.822], [-7.551, 20.118, 14.616], [-9.998, 17.709, 14.888], [-8.444, 23.183, 14.632], [-10.865, 20.743, 14.808], [-13.335, 18.317, 14.859], [-11.782, 23.762, 14.58], [-14.226, 21.335, 14.871], [-12.713, 26.802, 14.736], [-15.128, 24.351, 14.71], [-17.587, 21.953, 14.888], [-15.998, 27.411, 14.569], [-6.643, 17.108, 14.854], [-5.913, 20.688, 17.462], [-8.312, 18.31, 17.502], [-10.796, 15.846, 17.496], [-9.201, 21.33, 17.474], [-11.669, 18.9, 17.516], [-10.169, 24.324, 17.47], [-12.54, 21.941, 17.492], [-15.032, 19.488, 17.507], [-13.463, 24.942, 17.462], [-15.892, 22.542, 17.508], [-14.421, 27.954, 17.484], [-16.768, 25.574, 17.481], [-7.449, 15.258, 17.518], [-4.274, 21.196, 20.136], [-6.697, 18.774, 20.136], [-9.12, 16.352, 20.136], [-7.606, 21.802, 20.136], [-10.028, 19.38, 20.136], [-12.45, 16.957, 20.136], [-10.936, 22.408, 20.136], [-13.359, 19.985, 20.136], [-11.845, 25.436, 20.136], [-14.267, 23.013, 20.136], [-16.69, 20.591, 20.136], [-15.176, 26.042, 20.136], [-17.598, 23.619, 20.136], [-5.874, 22.349, 22.835], [-8.296, 19.926, 22.835], [-10.719, 17.504, 22.835], [-9.205, 22.955, 22.835], [-11.628, 20.532, 22.835], [-14.05, 18.11, 22.835], [-12.536, 23.56, 22.835], [-14.958, 21.138, 22.835], [-13.444, 26.588, 22.835], [-15.867, 24.166, 22.835], [-18.289, 21.743, 22.835], [-4.966, 19.321, 22.835], [-7.388, 16.898, 22.835]]}, "structure_relaxed_by_DFT": {"cell_angstrom": [[3.937, 7.873, 0.0], [-11.81, 7.873, 0.0], [0.0, 0.0, 28.335]], "elements": ["Na", "Na", "Na", "Na", "Na", "Na", "Na", "Na", "Cl", "Cl", "Cl", "Cl", "Cl", "Cl", "Cl", "Cl", "Na", "Na", "Na", "Na", "Na", "Na", "Na", "Na", "Cl", "Cl", "Cl", "Cl", "Cl", "Cl", "Cl", "Cl", "Na", "Na", "Na", "Na", "Na", "Na", "Na", "Na", "Cl", "Cl", "Cl", "Cl", "Cl", "Cl", "Cl", "Cl", "In", "In", "In", "In", "In", "In", "In", "In", "In", "In", "In", "In", "In", "In", "In", "In", "In", "In", "In", "In", "In", "In", "In", "In", "In", "In", "In", "In", "In", "In", "In", "In", "In", "In", "In", "In", "In", "In", "In", "In", "In", "In", "In", "In", "In", "In", "In", "In", "In", "In", "In", "In"], "positions_angstrom": [[-5.903, 9.842, 5.595], [-5.903, 13.779, 5.595], [-1.966, 5.905, 5.595], [-1.966, 9.842, 5.595], [-5.903, 5.905, 5.595], [-9.84, 9.842, 5.595], [1.97, 5.905, 5.595], [-1.966, 1.969, 5.595], [-7.872, 7.873, 5.5], [-7.872, 11.81, 5.5], [-3.935, 3.937, 5.5], [-3.935, 7.873, 5.5], [-3.935, 11.81, 5.5], [-11.808, 7.873, 5.5], [0.001, 3.937, 5.5], [0.001, 7.873, 5.5], [-7.873, 7.873, 8.342], [-7.873, 11.81, 8.342], [-3.937, 3.937, 8.342], [-3.937, 7.873, 8.342], [-3.937, 11.81, 8.342], [0.0, 0.0, 8.342], [0.0, 3.937, 8.342], [0.0, 7.873, 8.342], [-5.905, 9.842, 8.342], [-5.905, 13.778, 8.342], [-1.968, 5.905, 8.342], [-1.968, 9.842, 8.342], [-5.905, 5.905, 8.342], [-9.842, 9.842, 8.342], [1.968, 5.905, 8.342], [-1.968, 1.968, 8.342], [-5.908, 9.851, 11.1], [-5.905, 13.785, 11.108], [-1.975, 5.905, 11.102], [-1.968, 9.856, 11.104], [-5.912, 5.897, 11.108], [-9.85, 9.834, 11.105], [1.968, 5.921, 11.101], [-1.972, 1.966, 11.11], [-7.869, 7.884, 11.146], [-7.884, 11.811, 11.148], [-3.934, 3.945, 11.137], [-3.942, 7.879, 11.153], [-3.946, 11.81, 11.133], [-11.812, 7.877, 11.132], [0.001, 3.946, 11.153], [-0.012, 7.872, 11.14], [-9.28, 14.658, 14.616], [-7.778, 20.096, 14.512], [-10.214, 17.682, 14.689], [-8.652, 23.143, 14.517], [-11.127, 20.701, 14.604], [-13.532, 18.29, 14.656], [-12.001, 23.736, 14.491], [-14.457, 21.313, 14.678], [-12.901, 26.774, 14.566], [-15.363, 24.331, 14.555], [-17.783, 21.922, 14.681], [-16.227, 27.376, 14.488], [-6.888, 17.071, 14.647], [-5.952, 20.633, 17.215], [-8.37, 18.242, 17.244], [-10.818, 15.783, 17.235], [-9.272, 21.258, 17.218], [-11.717, 18.836, 17.251], [-10.198, 24.261, 17.22], [-12.605, 21.875, 17.236], [-15.06, 19.423, 17.243], [-13.516, 24.881, 17.214], [-15.949, 22.477, 17.249], [-14.447, 27.892, 17.226], [-16.841, 25.505, 17.226], [-7.484, 15.193, 17.248], [-4.124, 21.221, 19.766], [-6.547, 18.798, 19.766], [-8.97, 16.376, 19.766], [-7.455, 21.827, 19.766], [-9.878, 19.404, 19.766], [-12.3, 16.982, 19.766], [-10.786, 22.432, 19.766], [-13.209, 20.01, 19.766], [-11.695, 25.46, 19.766], [-14.117, 23.038, 19.766], [-16.54, 20.615, 19.766], [-15.026, 26.066, 19.766], [-17.448, 23.644, 19.766], [-5.724, 22.374, 22.465], [-8.146, 19.951, 22.465], [-10.569, 17.528, 22.465], [-9.055, 22.979, 22.465], [-11.477, 20.557, 22.465], [-13.9, 18.134, 22.465], [-12.386, 23.585, 22.465], [-14.808, 21.162, 22.465], [-13.294, 26.613, 22.465], [-15.717, 24.19, 22.465], [-18.139, 21.768, 22.465], [-4.815, 19.345, 22.465], [-7.238, 16.923, 22.465]]}, "run_times": ["search of a film's placings with PET-MAD (100 atoms): 37 s on 16 vCPUs (AMD EPYC).", "r²SCAN+rVV10 relaxation of a slab, 5 runs (48 to 100 atoms): 34 to 297 s each on 16 vCPUs (AMD EPYC, Intel Xeon).", "r²SCAN+rVV10 relaxation of a joined cell (100 atoms): 154 s on 16 vCPUs (AMD EPYC).", "r²SCAN+rVV10 relaxation of a bare slab, 2 runs (48 atoms): 24 to 31 s each on 16 vCPUs (AMD EPYC).", "r²SCAN+rVV10 relaxation of a bare film in the DFT code, 2 runs (52 atoms): 81 to 167 s each on 16 vCPUs (AMD EPYC, Intel Xeon).", "r²SCAN+rVV10 single point of a crystal (2 atoms): 5 s on 16 vCPUs (Intel Xeon).", "HSE06 single point of a crystal (2 atoms): 12 s on 16 vCPUs (Intel Xeon).", "r²SCAN+rVV10 single point of a joined cell (100 atoms): 20 s on 16 vCPUs (AMD EPYC)."]}